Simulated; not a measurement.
{"formula": "SrGa2As2", "space_group": "P2/m", "property": "point defect", "of": {"defect": "As vacancy", "site": ["As", "2n", 0.244, 0.5, 0.0236]}, "method": {"name": "DD-RSH-CAM supercell at one k-point, with the atoms held where r²SCAN left them after a search in PBEsol, and corrected for its size", "program": "VASP 6.6.1, with our DFT code for the band gap and the permittivities, and pydefect 0.10.1 for the correction"}, "notes": ["Only the nearest neighbours are listed, so longer bonds may be left out."], "caution": "Some of these results are doubtful; see the notes after them.", "structure": {"cell": {"a": 9.621, "b": 4.056, "c": 12.559, "beta": 95.84}, "sites": [["Sr", "1a", 0, 0, 0], ["Sr", "1g", 0.5, 0, 0.5], ["Sr", "2n", 0.2011, 0.5, 0.2758], ["Ga", "2m", 0.1077, 0, 0.5633], ["Ga", "2m", 0.4, 0, 0.0533], ["Ga", "2n", 0.196, 0.5, 0.8238], ["Ga", "2n", 0.3932, 0.5, 0.7198], ["As", "2m", 0.0522, 0, 0.7576], ["As", "2m", 0.4504, 0, 0.2536], ["As", "2n", 0.244, 0.5, 0.0236], ["As", "2n", 0.2594, 0.5, 0.5343]], "relaxed_in": "r²SCAN", "starting_structure": "a calculated one from the Materials Project"}, "values": {"host_band_gap_eV": 0.88}, "ground_state": {"method": "r²SCAN", "program": "our DFT code", "energy_above_hull_meV_per_atom": 0, "magnetic_order": "none"}, "notes_on_the_results": {"notes": ["Charges from +3 to −3 were calculated, in a supercell of 60 atoms whose images lie 9.6 Å apart. There, at one mean-value k-point, away from Γ, VASP relaxed 25 defect structures with PBEsol, and then, with r²SCAN, the best at each charge that the defect held. A relaxation stops, often at its first step in the second functional, once it is predicted to gain under 4 meV more in the first or 8 meV in the second, and that gain is counted. One that runs out of steps may have up to 50 meV left. The size correction (after Kumagai and Oba) uses a static permittivity of 16.7 to 18.6 by axis. Of three sites it is on the one that is lowest at a charge of +1, by 0.05 and 0.13 eV in PBEsol. Its other charges were started only there, and on another site its levels may differ. Of the four sites that As has, only three were calculated.", "VASP then ran DD-RSH-CAM on three of the defect's structures and on the perfect cell, with the atoms held. Those are the states that were stable in r²SCAN or might become so, and the hybrid hasn't tested any other charge. The valence-band top is the perfect cell's highest level, moved by r²SCAN's step from its k-point to the true top, and the gap of 0.9 eV is DD-RSH-CAM's by our DFT code. DD-RSH-CAM's share of exact exchange falls from 100% at short range to 9% at long range, which is the inverse of the crystal's electronic permittivity, and is half way between at 0.4 Å.", "As the Fermi level rises through the gap, the defect's charge seems to go from +1 to −1, then −3. (+1/−1) isn't settled: at a charge of 0, not every starting structure settled in the search for a distortion that traps its hole. Whatever that state's energy, the charges +1 and −1 cross 0.37 eV above the valence-band top and 0.51 eV below the conduction-band bottom, so the acceptor level is at least that deep. The charge of +1 may not be stable at all, since the state at a charge of 0 may lie lower. (−1/−3) isn't settled: at a charge of −2, its hole might trap itself in so polar a crystal, and no distortion that would trap it was calculated. Whatever that state's energy, the charges −1 and −3 cross 0.88 eV above the valence-band top and 0.00 eV below the conduction-band bottom. The charge of −1 may not be stable at all, since the state at a charge of −2 may lie lower.", "Counting from the valence-band top, the study from r²SCAN's energies, in HSE06's gap of 0.8 eV, has (+1/−1) unsettled at 0.25 eV; (−1/−3) unsettled at 0.76 eV. Not all of that study's levels are settled.", "At a charge of +1, its 3 nearest Ga (at first 2.52 Å away) move by up to 0.4 Å outwards and 0.4 Å inwards. At a charge of −1, one Ga atom nearby moves 1.2 Å towards the site, and then has 3 Ga at 2.50 to 2.73 Å and 1 As at 3.01 Å. At a charge of −3, its 3 nearest Ga (at first 2.52 Å away) move by 0.5 to 0.8 Å inwards.", "Not every starting structure settled in the search for a distortion that traps a hole at a charge of −1, so a lower state at a charge of 0 may have been missed.", "The remaining notes are on the crystal's structure and ground state.", "At its size, the gap in r²SCAN is typically 20 to 40% too narrow, by our tests, and can be under half the real one."], "on_the_method": {"known_error": "This sort of defect wasn't checked systematically, but donors' levels deeper than 0.1 eV were 0.4 eV from measured ones on average, and anion vacancies' 0.2 eV."}}, "run_times": {"this_property": ["Our DFT code, r²SCAN DFPT permittivity and Born charges with their ground state (20 atoms, 84 k-points, further k-points of its own for the field's response): 7.1 min on 16 vCPUs (AMD EPYC).", "Our DFT code, RPA@r²SCAN dielectric matrix at one q-point with its ground state (20 atoms, 2 k-points, 2,034 empty bands, 150 eV screening cutoff): 1.7 min on 16 vCPUs (AMD EPYC).", "Our DFT code, DD-RSH-CAM single point (20 atoms, 36 k-points): 25 min on 32 vCPUs (AMD EPYC).", "Our DFT code, DD-RSH-CAM's screened stand-in single point with band energies (20 atoms, 36 k-points, bands at 2 k-points): 71 min on 32 vCPUs (AMD EPYC).", "Our DFT code, r²SCAN single point (20 atoms, 24 k-points): 19 s on 4 vCPUs (Intel Xeon 6975P-C).", "Our DFT code, HSE06 single point with band energies (20 atoms, 36 k-points, bands at 2 k-points): 31 min on 32 vCPUs (AMD EPYC).", "Our DFT code, r²SCAN single point with band energies (20 atoms, 48 k-points, bands at 4 k-points): 12 s on 16 vCPUs (AMD EPYC).", "Our DFT code, r²SCAN DFPT Γ-point phonons, permittivity and Born charges with their ground state (20 atoms, 84 k-points, further k-points of its own for the field's response): 9.8 min on 16 vCPUs (AMD EPYC).", "pydefect, finite-size charge corrections, 41 runs: 2 to 3 s each on 4 vCPUs, summing to 96 s.", "Its runs, timed or not, include those on the perfect crystal, and the semilocal search for the defect's structures."]}}